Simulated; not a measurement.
{"formula": "RbLuO2", "space_group": "R-3m", "property": "relaxed structure and formation energy", "method": {"name": "r²SCAN", "program": "dft", "known_error": "On oxides and halides in our tests, it missed measured formation enthalpies by 0.07 eV per atom and volumes by 1% on average. Its competing phases and elements may have used one too. Put on one zero, their energies agreed within 0.13 meV per atom in nine of ten, but about one magnetic run in fifty ended in another state."}, "notes": ["A learned potential took the relaxation's first steps, and DFT finished it. No distortion of lower symmetry was looked for, except any that an order of spins or orbitals brings, so the crystal may be unstable against one.", "The hull is built from a list of measured and predicted phases of these elements, in the same method. Most of those were relaxed by a learned potential and then loosely by DFT, which in a few left the potential's cell as it was.", "The formation energy is relative to bcc Rb, hcp Lu (ferromagnetic in r²SCAN, unlike the real metal; the moments lower that metal by about 25 meV per Lu atom) and O₂ molecules.", "The gap in r²SCAN is typically 20 to 30% too narrow, by our tests."], "caution": "Some of these results are doubtful; see the notes after them.", "structure": {"cell": {"a": 3.4, "c": 19.464}, "sites": [["Rb", "3a", 0, 0, 0], ["Lu", "3b", 0, 0, 0.5], ["O", "6c", 0, 0, 0.2246]], "relaxed_in": "r²SCAN", "before_relaxation": {"source": "a measured one from the Crystallography Open Database", "space_group": "R-3m", "cell": {"a": 3.4, "c": 19.15}, "sites": [["Rb", "3a", 0, 0, 0], ["Lu", "3b", 0, 0, 0.5], ["O", "6c", 0, 0, 0.223]]}}, "values": {"formation_energy_eV_per_atom": -2.946, "energy_above_hull_meV_per_atom": 0, "cohesive_energy_eV_per_atom": 5.64, "band_gap_eV": 3.8, "gap_is_direct": false, "least_direct_gap_eV": 4.08, "density_g_per_cm3": 7.47, "volume_Å3_per_atom": 16.24, "magnetic_order": "none", "dimensions_of_bonding": 3, "is_polar": false, "nearest_neighbours_Å": {"Lu–O": 2.26, "Rb–O": 2.89}, "neighbours": {"Rb": "6 O at 2.89 Å", "Lu": "6 O at 2.26 Å [LuO₆ octahedron, angles 83 to 97°]", "O": "3 Lu at 2.26 Å and 3 Rb at 2.89 Å"}, "shortest_distances_of_other_pairs_Å": {"Rb–Rb": 3.4, "Lu–Lu": 3.4, "Rb–Lu": 3.79}, "lowest_mixture_of_other_formulas": [{"formula": "Lu2O3", "space_group": "Ia-3", "share_of_atoms": 0.5, "formation_energy_eV_per_atom": -3.86, "structure_is_from": "the Materials Project"}, {"formula": "Rb5LuO4", "space_group": "Pbca", "share_of_atoms": 0.5, "formation_energy_eV_per_atom": -1.836, "structure_is_by_analogy": true}], "energy_above_that_mixture_meV_per_atom": -98}, "measured": ["Measured at an unlisted temperature: a = 3.400 Å and c = 19.150 Å (Seeger and Hoppe, Zeitschrift für anorganische und allgemeine Chemie 365, 22, 1969; COD 1528053). The relaxed volume is 1.6% larger. In the measured cell, the relaxed fractional coordinates put every atom within 0.04 Å of its measured place.", "Measured: density 7.6 g/cm³.", "Measured: volume 15.98 Å³/atom (diffraction)."], "notes_on_the_results": {"notes": ["Through its 6 O, Lu shares edges with 6 Lu. That count leaves out Rb.", "Another structure of this formula, one built by analogy with a form of RbScO₂, in space group P6_3/mmc, lies 2 meV per atom below the crystal, which counts as a tie, and has nearly the same volume.", "The relaxed crystal is itself among the listed phases, one from the Materials Project, and the Materials Project or the COD lists a sample in its space group.", "No moments survive from a start with parallel spins.", "The band gap is indirect, from Γ to the zone-boundary point k = (0, 0.5, 1). The least direct gap lies at Γ. Here k is in the reciprocal axes of the conventional cell."]}, "run_times": {"relaxation_and_ground_state": ["r²SCAN single point, 2 runs (4 atoms): 4 s (196 k-points, spin-polarised) and 5 s (722 k-points) on 4 vCPUs.", "r²SCAN relaxation (4 atoms, 196 k-points, 5 steps): 7 s on 4 vCPUs (Intel Xeon Platinum 8375C).", "r²SCAN single point with band energies, 2 runs (4 atoms, 196 k-points): 4 s (bands at 8 k-points) and 7 s (bands at 99 k-points) on 4 vCPUs (AMD EPYC).", "Together these used 1.8 vCPU-minutes."]}}